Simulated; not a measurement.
{"fragment": "CH3C(CH2)NH2", "formula": "C3H7N", "face": "Co(0001)", "about": "Part of a network of reactions for the thermal atomic layer deposition of Co on itself. The slab was cut from the crystal at rev-vdW-DF2's lattice (a = 2.478, c = 4.003 Å), and is 6.0 Å thick, with its lowest 50% of atoms held. It's a magnet in rev-vdW-DF2, with up to 1.7 μB on an atom, and the learned potentials that proposed its structures take no spin. In rev-vdW-DF2's tests of this slab with Cl, CO and an adatom, a finer k-mesh than the energies' moved an energy of adsorption by up to 0.02 eV (1.2%), a wider cell (where the site was the same) by 0.01 eV (0.7%), and more held layers by 0.02 eV (0.9%), where the percentages are of those energies' mean size. r²SCAN+rVV10 makes the clean slab a stronger magnet than rev-vdW-DF2 does (1.80 μB an atom against 1.67), and can stand apart on it: counted from CH₄ and H₂, it puts a C atom 0.67 eV higher, against at most 0.13 on the pure metals without spin.", "method": "Plane-wave PAW DFT. rev-vdW-DF2 made the structures and vibrations, from starts that learned potentials proposed, and r²SCAN+rVV10, optB88-vdW and RPBE are single points on those structures. optB88-vdW is close kin to rev-vdW-DF2, so their agreement shows little, and RPBE has no dispersion, so it binds large fragments too weakly. A star marks what is adsorbed. Each fragment is alone in its cell on a clean face, where a film that grows is crowded and rough. Energies are electronic, with no zero-point energy unless they say so. The slab is Co64, with its lowest 32 atoms held, in a cell of 0.85 nm² by 22.5 Å, with a dipole correction. Its k-mesh is 2×2 shifted for structures and 3×3 shifted for energies, which are extrapolated from a Gaussian smearing of 0.2 eV. Each energy had a search for lower electronic states. rev-vdW-DF2's also tested for a magnet, and the other methods have spin only where it found one. Free molecules and solids were relaxed in rev-vdW-DF2 too, in cells and meshes of their own, and each method has one cutoff for them and the slab. Atoms count as bonded within 1.22 times the sum of their covalent radii plus 0.1 Å, and hollows of different stacking aren't told apart. Wavenumbers are with the slab held still, so by the reduced mass the stretch of a bond to one of its atoms is too low, by up to about half where that atom is much the lighter.", "search": "The learned potential PET-MAD relaxed 112 starts, which were made by docking it at random sites. It then tried 64 changes to the lowest. Another learned potential relaxed 144 more starts. DFT relaxed 5 of the proposed structures.", "known_errors": ["Against 9 binding energies of H, O and small molecules on Ru, Rh and Ir, derived from measurements, the mean absolute error was 0.33 eV (29% of the mean size) in rev-vdW-DF2, 0.49 (43%) in r²SCAN+rVV10, 0.33 (29%) in optB88-vdW and 0.29 (25%) in RPBE. In rev-vdW-DF2, all of them were too strong. RPBE's error is mostly that of NH₃ and two alkanes, which it binds too weakly or not at all. In rev-vdW-DF2, 7 differences between them of over 0.2 eV (0.61 on average) were 25% off, and 100% had the right sign. So rev-vdW-DF2 missed our pass mark (0.2 eV and 25%, with differences under 50% off and 85% right in sign). Trends between faces are barely tested. No measured case had a halogen, a precursor or a large ligand, or was on Mo or a compound.", "A random 75 early fragments were searched again, about three times as hard and from another seed. In rev-vdW-DF2 that found a state over 0.1 eV lower (3% of a mean formation energy) in 6 of them, by at most 0.8 eV. The larger ones among them had had about 50 to 65 starts on PET-MAD, where later ones have 112."], "adsorption_energy_eV": {"reaction": "CH3C(CH2)NH2(g) → CH3C(CH2)NH2*", "rev-vdW-DF2": -1.53, "r²SCAN+rVV10": -1.63, "optB88-vdW": -1.43, "RPBE": -0.12, "range": "1.51 eV, 128% of their mean size (0.20 eV without RPBE)", "signs": "agree"}, "formation_energy_eV": {"reaction": "3 CH4(g) + NH3(g) → CH3C(CH2)NH2* + 4 H2(g)", "rev-vdW-DF2": 1.71, "r²SCAN+rVV10": 2.02, "optB88-vdW": 1.79, "RPBE": 3.52, "range": "1.81 eV, 80% of their mean size (0.31 eV without RPBE)", "signs": "agree"}, "desorption": {"about": "Whole, by detailed balance with an ideal gas, assuming that every collision sticks with no barrier, on 15 sites a nm². It may react sooner. The adsorbate's atoms vibrate harmonically on a rigid slab, with imaginary modes and those under 50 cm⁻¹ raised to that, which understates the entropy of what is loosely bound.", "°C": [200, 300, 400], "rev-vdW-DF2_zero_point_change_on_adsorbing_eV": 0.01, "free_energy_of_adsorption_at_10_Pa_eV": {"rev-vdW-DF2": [-0.14, 0.15, 0.44], "r²SCAN+rVV10": [-0.24, 0.05, 0.34], "optB88-vdW": [-0.04, 0.25, 0.54]}, "log10_rate_constant_per_s": {"rev-vdW-DF2": [2.5, 5.3, 7.2], "r²SCAN+rVV10": [1.5, 4.5, 6.5], "optB88-vdW": [3.6, 6.2, 8.0], "range": [2.1, 1.7, 1.5]}, "unbound_at_this_structure_or_too_weakly_bound_for_a_rate_in": ["RPBE"]}, "in_rev-vdW-DF2": {"bonded": "C to 3 Co; C to 1 Co; N to 1 Co", "bonds_to_the_slab_Å": {"C1–Co(s)": [2.1, 2.16, 2.31], "C4–Co(s)": [1.99], "N9–Co(s)": [2.06]}, "own_bonds_Å": {"C1–H2": 1.14, "C1–C4": 1.46, "C4–C5": 1.51, "C4–N9": 1.47}, "bader_charge_e": -0.3, "bader_charges_e": {"C1": -0.31, "C4": 0.19, "C5": 0.03, "N9": -1.01}, "work_function_eV": {"clean": 5.21, "with_it": 3.85}, "d_band_centre_of_the_bonded_atoms_when_clean_eV": -1.39, "moment_of_the_cell_μB": {"clean": 106.89, "with_it": 105.54}, "largest_move_of_a_slab_atom_Å": 0.13, "wavenumbers_cm-1": "103 118 161 211 246 306 333 411 464 491 542 701 764 917 945 961 1011 1049 1083 1186 1270 1351 1355 1419 1429 1559 2484 2884 2907 2972 3014 3290 3397", "poses_and_their_eV_above_it_on_the_structures_mesh": [["C to 3 Co; C to 1 Co; N to 1 Co", 0.0], ["C to 3 Co; C to 1 Co; N to 1 Co", 0.02]], "structure_Å": "C1 0.00 0.00 1.69; H2 -1.08 0.33 1.85; H3 0.14 -0.98 2.19; C4 0.96 1.04 2.04; C5 2.05 0.79 3.06; H6 2.86 1.53 2.97; H7 2.49 -0.21 2.91; H8 1.63 0.85 4.08; N9 0.36 2.37 2.09; H10 -0.52 2.40 2.63; H11 1.00 3.07 2.47; Co(s) -1.26 0.52 0.01; Co(s) 0.04 -1.59 0.02; Co(s) 1.27 0.57 0.13; Co(s) 0.04 2.75 0.09"}, "run_times": ["a search for a fragment's poses with the learned potential PET-MAD (75 atoms): 441 s on 16 vCPUs (AMD EPYC).", "relaxations with a learned potential, and not DFT (75 atoms): 16 s on one shared H100.", "rev-vdW-DF2 relaxation of a slab, 6 runs (64 to 75 atoms): 82 to 838 s each on 16 vCPUs (AMD EPYC, Intel Xeon).", "rev-vdW-DF2 single point on a slab, with a search for lower electronic states, 3 runs (64 to 75 atoms): 138 to 294 s each on 16 vCPUs (AMD EPYC, Intel Xeon).", "r²SCAN+rVV10 single point on a slab, with a search for lower electronic states, 2 runs (64 to 75 atoms): 241 to 341 s each on 16 vCPUs (AMD EPYC).", "optB88-vdW single point on a slab, with a search for lower electronic states, 2 runs (64 to 75 atoms): 277 to 470 s each on 16 vCPUs (Intel Xeon).", "RPBE single point on a slab, with a search for lower electronic states, 2 runs (64 to 75 atoms): 124 to 147 s each on 16 vCPUs (AMD EPYC, Intel Xeon).", "rev-vdW-DF2 force constants of an adsorbate by finite differences in the DFT code, 2 runs (75 atoms): 2,089 to 2,824 s each on 16 vCPUs (Intel Xeon)."]}